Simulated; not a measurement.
{"formula": "BaP4Te2", "space_group": "Pnma", "property": "Seebeck coefficient against doping and temperature", "of": {"carriers": "electrons"}, "method": {"name": "Boltzmann equation at a constant relaxation time, on HSE06's bands with spin–orbit coupling, as our own script fitted them to its levels and r²SCAN's", "program": "The DFT code and BoltzTraP2 26.3.1", "known_error": "In our only tests with gaps over 1 eV in r²SCAN, on three oxides and TiCoSb, whose gaps reach 2.2 eV, it fell short of all 14 measured coefficients, typically by a third. Our checks add no k-points between the lines that a note describes, so a value can occasionally be off by several times what they show, above all where many bands cross near an edge, as in a supercell."}, "notes": ["Each mass is that of one parabolic band with as many electrons and the same conductivity or Seebeck coefficient.", "The values without an axis are for grains of all orientations side by side.", "While one sign of carrier conducts, the coefficient depends on how the relaxation time changes with energy, and not on its length. The second set of values has scattering in proportion to the density of states, which in doped crystals missed measurements by more, nearly always falling short, and sometimes had the wrong sign.", "Doping only moves the Fermi level in the static crystal's bands, which is crude at 10²¹ per cm³. Phonon drag and polarons are left out, and whether the crystal can be so doped or so heated isn't calculated.", "The remaining notes are on the crystal's structure and ground state.", "The gap in r²SCAN+rVV10 is typically 20 to 30% too narrow, by our tests."], "values": {"net_doping_per_cm3": [1e+18, 1e+19, 1e+20, 1e+21], "seebeck_coefficient_microvolt_per_K": {"300 K": [-420, -230, -92, -48], "600 K": [-550, -355, -189, -91], "900 K": [-648, -451, -266, -126]}, "seebeck_coefficient_with_scattering_by_density_of_states_microvolt_per_K": {"300 K": [-364, -175, -33, 45], "600 K": [-460, -265, -87, 41], "900 K": [-537, -340, -150, 1]}, "seebeck_coefficient_by_axis_microvolt_per_K": {"a": {"300 K": [-415, -225, -87, -76], "600 K": [-550, -356, -194, -115], "900 K": [-660, -464, -281, -146]}, "b": {"300 K": [-427, -238, -112, -44], "600 K": [-577, -382, -216, -92], "900 K": [-670, -473, -286, -129]}, "c": {"300 K": [-418, -227, -79, -33], "600 K": [-527, -332, -159, -68], "900 K": [-616, -420, -234, -104]}}, "conductivity_over_relaxation_time_1e18_per_ohm_m_s": {"300 K": [0.05, 0.49, 4.3, 20], "600 K": [0.038, 0.38, 3.2, 17], "900 K": [0.025, 0.24, 2.2, 14]}, "conductivity_over_relaxation_time_by_axis_1e18_per_ohm_m_s": {"a": {"300 K": [0.033, 0.32, 2.6, 13], "600 K": [0.024, 0.24, 2.0, 12], "900 K": [0.016, 0.16, 1.5, 10]}, "b": {"300 K": [0.047, 0.47, 4.5, 32], "600 K": [0.041, 0.41, 3.8, 25], "900 K": [0.03, 0.3, 2.8, 20]}, "c": {"300 K": [0.07, 0.69, 5.8, 16], "600 K": [0.049, 0.48, 3.9, 14], "900 K": [0.028, 0.27, 2.4, 12]}}, "undoped_seebeck_coefficient_microvolt_per_K": {"900 K": -209}, "undoped_seebeck_coefficient_with_scattering_by_density_of_states_microvolt_per_K": {"900 K": -732}, "undoped_seebeck_coefficient_by_axis_microvolt_per_K": {"a": {"900 K": 198}, "b": {"900 K": -563}, "c": {"900 K": -244}}, "undoped_conductivity_over_relaxation_time_1e18_per_ohm_m_s": {"900 K": 0.00028}, "undoped_conductivity_over_relaxation_time_by_axis_1e18_per_ohm_m_s": {"a": {"900 K": 0.00026}, "b": {"900 K": 0.00027}, "c": {"900 K": 0.0003}}, "undoped_carriers_of_each_sign_per_cm3": {"900 K": 6800000000000000.0}, "fermi_level_above_the_conduction_band_bottom_eV": {"300 K": [-0.06, 0.01, 0.12, 0.28], "600 K": [-0.19, -0.07, 0.07, 0.25], "900 K": [-0.38, -0.2, -0.01, 0.21]}, "conductivity_mass_in_electron_masses": {"300 K": [0.56, 0.57, 0.65, 1.4], "600 K": [0.74, 0.75, 0.87, 1.7], "900 K": [1.1, 1.2, 1.3, 2.0]}, "seebeck_mass_in_electron_masses": {"300 K": [0.57, 0.58, 0.71, 1.6], "600 K": [0.77, 0.79, 0.94, 1.6], "900 K": [1.1, 1.1, 1.2, 1.6]}, "highest_power_factor_over_relaxation_time_1e10_W_per_m_K2_s": {"300 K": 5.5, "600 K": 15, "900 K": 23}, "doping_at_that_power_factor_per_cm3": {"300 K": 4e+20, "600 K": 5e+20, "900 K": 7e+20}, "seebeck_coefficient_at_that_power_factor_microvolt_per_K": {"300 K": -65, "600 K": -115, "900 K": -148}, "with_a_coefficient_of_at_least_100_microvolt_per_K": {"highest_power_factor_over_relaxation_time_1e10_W_per_m_K2_s": {"300 K": 3.6}, "doping_at_that_power_factor_per_cm3": {"300 K": 8e+19}, "seebeck_coefficient_at_that_power_factor_microvolt_per_K": {"300 K": -101}}, "gap_of_these_bands_eV": 1.64}, "structure": {"cell": {"a": 16.564, "b": 6.498, "c": 7.095}, "sites": [["Ba", "4c", 0.1621, 0.25, 0.1003], ["P", "4c", 0.0967, 0.25, 0.6659], ["P", "4c", 0.3785, 0.25, 0.1206], ["P", "8d", 0.0651, 0.0063, 0.4619], ["Te", "4c", 0.2473, 0.25, 0.5952], ["Te", "4c", 0.4373, 0.25, 0.4404]], "relaxed_in": "r²SCAN+rVV10", "starting_structure": "a measured one from the Crystallography Open Database"}, "ground_state": {"method": "r²SCAN+rVV10", "program": "dft", "energy_above_hull_meV_per_atom": 0, "magnetic_order": "none"}, "notes_on_the_results": {"notes": ["The bands are r²SCAN's, corrected by a fit to HSE06's own levels at 34 k-points. Near the edges the fit misses a point that is left out of it by about 4 meV, on average.", "The bands have a gap of 1.64 eV, against a gap of 1.28 eV in r²SCAN with spin–orbit coupling.", "The sums count the calculated bands' states within 1.2 eV of the band edges, with BoltzTraP2's limit on the Fermi function's argument (fd._FD_XMAX) set to 60. For the second set, our script finds the mean squared velocity at each energy in bins of 0.005 meV, on up to eight randomly shifted k-meshes.", "BoltzTraP2 interpolated the bands from 567 k-points that symmetry leaves distinct, and misses further points near the edges by about 1 meV. The crystal's lattice planes lie up to 16.6 Å apart, so each k-point near a band edge was put on a line of 16 across the zone, at right angles to those planes. As a check, the sums were repeated with lines of half as many, and with a Fourier series that is smoother from one line to the next, each time with other random shifts. That changes the given tables of Seebeck coefficients and conductivities by 4% or less, with a coefficient's size taken as at least 86 μV/K and at most 500.", "The undoped values hang on the gap, and the coefficient above all on the assumption that electrons and holes have the same relaxation time. At 900 K they hold only for a perfect crystal, since a real one's defects can outnumber so few carriers. At 300 and 600 K so few carriers cross the gap that they aren't given.", "The highest power factor is sought among the dopings of 10¹⁷ to 10²¹ per cm³ that give the coefficient the carriers' own sign, and leave the Fermi level within 0.5 eV of the gap. At 300 K its coefficient is under 100 μV/K in size, so the carriers' own conduction of heat would leave a poor thermoelectric."]}, "run_times": {"this_property": ["r²SCAN single point (28 atoms, 18 k-points): 19 s on 4 vCPUs (AMD EPYC).", "r²SCAN single point (28 atoms, 60 k-points): 16 s on 16 vCPUs (AMD EPYC).", "r²SCAN single point with band energies, 3 runs (28 atoms, 18 k-points): from 12 s (bands at 11 k-points) to 20 s (bands at 37 k-points) on 16 vCPUs, summing to 47 s.", "r²SCAN+SOC single point with band energies, 7 runs (28 atoms, 18 k-points): from 27 s (bands at 5 k-points) to 1.8 min (bands at 42 k-points) on 16 vCPUs (AMD EPYC), summing to 8.0 min.", "Gaussian-process model of a hybrid's correction to the bands, 3 runs: 1 to 2 s each on 4 vCPUs (AMD EPYC), summing to 5 s.", "HSE06+SOC single point with band energies, 5 runs (28 atoms, 9 k-points, bands at 6 k-points, light settings): 2.4 to 3.0 min each on 32 vCPUs (AMD EPYC), summing to 14 min.", "r²SCAN+SOC single point with band energies, 7 runs (28 atoms, 18 k-points): from 1.7 min (bands at 58 k-points) to 6.9 min (bands at 57 k-points) on 16 vCPUs (Intel Xeon), summing to 33 min.", "BoltzTraP2, band interpolation and Boltzmann transport, 3 runs (28 atoms, 20 bands): from 11 s (296 irreducible k-points) to 24 s (567 irreducible k-points) on 4 vCPUs (AMD EPYC), summing to 53 s.", "Together these used 19 vCPU-hours."]}}